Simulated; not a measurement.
{"formula": "Pd4InSn", "space_group": "C2/m", "property": "Mössbauer parameters", "of": {"nucleus": "119Sn"}, "method": {"name": "r²SCAN", "program": "dft", "known_error": "In our tests its isomer shifts missed 27 measured ones by 0.12 mm/s on average, and its splittings were typically a quarter off, and too large for tin(II)."}, "notes": ["The parameters are for atoms at rest. Velocities are for the γ ray of 23.87 keV. The splitting has the sign of eQVzz, for the excited level's tabulated quadrupole moment Q of −132 mb (Stone, IAEA, INDC(NDS)-0833, 2021).", "The isomer shift is against CaSnO₃ or SnO₂, from the density at the nucleus by a straight line that is fitted to the measured shifts of 27 sites. How well it ranks similar crystals hasn't been tested.", "Spin–orbit coupling is left out, which can move the gradients at and beside In and Sn. In our tests it moved some heavy elements' by next to nothing, and Bi's in Bi₂Se₃ by over half.", "Where the asymmetry is near 1, the signs and Vzz's axis say little."], "values": {"sites": {"Sn": {"isomer_shift_mm_per_s": 1.44, "quadrupole_splitting_mm_per_s": -0.32, "Vzz_1e21_V_per_m2": 3.34, "asymmetry": 0.95, "Vzz_axis": "at 52° to its shortest bond (to Pd)"}}}, "structure": {"cell": {"a": 4.748, "b": 8.863, "c": 4.752, "beta": 94.5}, "sites": [["Pd", "4g", 0, 0.3388, 0], ["Pd", "4h", 0, 0.1613, 0.5], ["In", "2a", 0, 0, 0], ["Sn", "2d", 0, 0.5, 0.5]], "relaxed_in": "r²SCAN", "starting_structure": "a calculated one from the Alexandria database"}, "ground_state": {"method": "r²SCAN", "program": "dft", "energy_above_hull_meV_per_atom": 77, "magnetic_order": "none"}, "notes_on_the_results": {"notes": ["By Löwdin's projections, Sn's valence shell holds 1.26 s and 2.64 p electrons, of which the p orbital along the axis of Vzz holds 0.84 electrons, and the two across it 0.90 each on average. These counts move charge from anions to cations, so they compare only between sites with like neighbours, and to about 0.03 electron. In our tests an imbalance of under 0.2 electron followed the gradient poorly. In a few test crystals an s electron was worth about +3.6 mm/s of shift, and a p electron −0.4."]}, "run_times": {"this_property": ["r²SCAN single point with electric field gradients, 2 runs (6 atoms): 16 s (4,320 k-points) and 16 s (2,058 k-points) on 16 vCPUs (AMD EPYC).", "r²SCAN single point (6 atoms, 10×10×10 k-mesh): 61 s on 4 vCPUs (Intel Xeon).", "Together these used 13 vCPU-minutes."]}}